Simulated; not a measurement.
{"formula": "Na4Y3MoO8", "space_group": "R-3m", "property": "band gap", "method": {"name": "HSE06, without phonons or spin–orbit coupling", "program": "dft", "known_error": "In our one test on a magnet of a 4d or 5d metal HSE06's gap was about 2 eV wider than the measured one, and in 44 magnetic insulators of 3d metals it missed by 0.7 eV on average."}, "notes": ["Excitations within a partly filled d shell can absorb light far below this gap.", "An atomic sphere holds only a third to three quarters of a 4d or 5d ion's spin.", "The remaining notes are on the crystal's structure and ground state.", "The gap in r²SCAN+U may be too narrow, but a U on Mo or W can also open a gap in a crystal that is really a metal.", "r²SCAN+U can choose the wrong magnetic order, or give one to a crystal that really has none."], "caution": "Some of these results are doubtful; see the notes after them.", "values": {"band_gap_eV": 3.29, "gap_type": null, "least_direct_gap_eV": null, "sizes_of_the_largest_moments_within_atomic_spheres_μB": {"Mo": 1.81}}, "structure": {"cell": {"a": 6.684, "c": 16.432}, "sites": [["Na", "3a", 0, 0, 0], ["Na", "9e", 0.5, 0, 0], ["Y", "9d", 0.5, 0, 0.5], ["Mo", "3b", 0, 0, 0.5], ["O", "6c", 0, 0, 0.238], ["O", "18h", 0.1622, 0.8378, 0.5711]], "relaxed_in": "r²SCAN+U (U = 2.7 eV on Mo)", "starting_structure": "a calculated one from the Alexandria database"}, "ground_state": {"method": "r²SCAN+U", "program": "dft", "energy_above_hull_meV_per_atom": 26, "band_gap_eV": 3.48, "magnetic_order": "antiferromagnetic"}, "notes_on_the_results": {"notes": ["Whether the gap is direct is left open, since the calculated cell, of 32 atoms, is nearly 8 copies of a smaller one, whose bands it folds together.", "HSE06 can hold up moments and open a false gap in a compound of a 4d or 5d metal that is really a metal, as many ruthenates and molybdates are."]}, "run_times": {"this_property": ["HSE06 single point with band energies (32 atoms, 18 k-points, bands at 7 k-points, spin-polarised): 2.0 min on 16 vCPUs (Intel Xeon).", "PBEsol+U single point (32 atoms, 8 k-points, spin-polarised): 43 s on 4 vCPUs (Intel Xeon).", "HSE06 single point (32 atoms, 18 k-points, spin-polarised): 70 s on 16 vCPUs (Intel Xeon).", "Together these used 53 vCPU-minutes."]}}